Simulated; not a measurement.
{"formula": "Zr3Ir2CuGa2Al", "space_group": "Amm2", "property": "relaxed structure and formation energy", "method": {"name": "r²SCAN", "program": "dft", "known_error": "On alloys and other crystals with few anions or none in our tests, it missed measured formation enthalpies by 0.05 eV per atom and volumes by 1.5% on average. Its competing phases and elements may have used any of our builds. Put on one zero, their energies agreed within 0.13 meV per atom in nine of ten, but about one magnetic run in fifty ended in another state."}, "notes": ["A learned potential took the relaxation's first steps, and DFT finished it. No distortion of lower symmetry was looked for, except any that an order of spins or orbitals brings, so the crystal may be unstable against one.", "The values with spin–orbit coupling rest on a further run, with no atom moved. All the others leave it out.", "The hull is built from a list of measured and predicted phases of these elements, in the same method. Most of those were relaxed by a learned potential and then loosely by DFT, which in a few left the potential's cell as it was.", "In our tests the cohesive energies of 22 transition metals missed by 0.4 eV per atom on average, and a compound carries its elements' errors in proportion.", "The states at the Fermi level are averaged over about 0.1 eV.", "A label such as Zr1 counts that element's sites, in the structure's order.", "Our list of phases has no other structure of this formula, so none was compared."], "structure": {"cell": {"a": 3.392, "b": 12.525, "c": 7.174}, "sites": [["Zr", "2a", 0, 0, 0], ["Zr", "4d", 0, 0.2004, 0.4054], ["Ir", "4e", 0.5, 0.1642, 0.1084], ["Cu", "2a", 0, 0, 0.6042], ["Ga", "4e", 0.5, 0.1307, 0.7328], ["Al", "2b", 0.5, 0, 0.3451]], "relaxed_in": "r²SCAN", "before_relaxation": {"source": "a calculated one from the Open Quantum Materials Database", "space_group": "Amm2", "cell": {"a": 3.427, "b": 12.557, "c": 7.199}, "sites": [["Zr", "2a", 0, 0, 0], ["Zr", "4d", 0, 0.2001, 0.4066], ["Ir", "4e", 0.5, 0.1643, 0.11], ["Cu", "2a", 0, 0, 0.6043], ["Ga", "4e", 0.5, 0.1312, 0.7347], ["Al", "2b", 0.5, 0, 0.3452]]}}, "values": {"formation_energy_eV_per_atom": -0.808, "energy_above_hull_meV_per_atom": 14, "cohesive_energy_eV_per_atom": 5.75, "band_gap_eV": 0.0, "states_at_fermi_level_per_eV_per_atom": 0.21, "unenhanced_sommerfeld_coefficient_mJ_per_K2_per_mol_of_atoms": 0.5, "density_g_per_cm3": 9.68, "volume_Å3_per_atom": 16.93, "magnetic_order": "none", "formation_energy_with_spin_orbit_eV_per_atom": -0.807, "band_gap_with_spin_orbit_eV": 0.0, "states_at_fermi_level_with_spin_orbit_per_eV_per_atom": 0.21, "dimensions_of_bonding": 3, "is_polar": true, "nearest_neighbours_Å": {"Cu–Al": 2.52, "Cu–Ga": 2.53, "Ir–Al": 2.67, "Zr–Ir": 2.76}, "neighbours": {"Zr1": "4 Ir at 2.78 Å, 1 Cu at 2.84 Å, 2 Al at 3.00 Å, 4 Ga at 3.04 Å and 2 Zr at 3.39 Å", "Zr2": "4 Ir (2 at 2.76 and 2 at 2.81 Å), 1 Cu at 2.89 Å, 4 Ga (2 at 2.98 and 2 at 3.03 Å), 2 Al at 3.06 Å and 2 Zr at 3.39 Å", "Ir": "1 Al at 2.67 Å, 2 Ga at 2.72 and 2.73 Å and 6 Zr (2 at 2.76, 2 at 2.78 and 2 at 2.81 Å)", "Cu": "2 Al at 2.52 Å, 4 Ga at 2.53 Å and 3 Zr (1 at 2.84 and 2 at 2.89 Å)", "Ga": "2 Cu at 2.53 Å, 2 Ir at 2.72 and 2.73 Å and 6 Zr (2 at 2.98, 2 at 3.03 and 2 at 3.04 Å)", "Al": "2 Cu at 2.52 Å, 2 Ir at 2.67 Å and 6 Zr (2 at 3.00 and 4 at 3.06 Å)"}, "shortest_distances_of_other_pairs_Å": {"Ga–Al": 3.23, "Ga–Ga": 3.27, "Ir–Ir": 3.39, "Cu–Cu": 3.39, "Al–Al": 3.39}, "lowest_mixture_of_other_formulas": [{"formula": "ZrIrAl", "space_group": "Pnma", "share_of_atoms": 0.333, "formation_energy_eV_per_atom": -1.024, "structure_is_from": "Alexandria"}, {"formula": "ZrCuGa", "space_group": "P-6m2", "share_of_atoms": 0.333, "formation_energy_eV_per_atom": -0.512, "structure_is_by_analogy": true}, {"formula": "ZrIrGa", "space_group": "P-62m", "share_of_atoms": 0.333, "formation_energy_eV_per_atom": -0.932, "structure_is_by_analogy": true}], "energy_above_that_mixture_meV_per_atom": 14}, "notes_on_the_results": {"notes": ["The formation energy is relative to ω-Zr (lower in r²SCAN than its usual form), fcc Ir, fcc Cu, α-Ga and fcc Al.", "No lower state came from starting with parallel spins.", "Its electrons could fill whole bands, but these overlap the next by at least 1.46 eV."]}, "run_times": {"relaxation_and_ground_state": ["The learned potential PET-MAD, first guess at the structure, which DFT may not use (9 atoms): 13 s on 4 vCPUs (AMD EPYC).", "r²SCAN single point, 5 runs (9 atoms): from 10 s (64 k-points, spin-polarised) to 32 s (576 k-points) on 4 vCPUs (AMD EPYC), summing to 1.7 min.", "r²SCAN relaxation, 2 runs (9 atoms): 15 s (275 k-points, 6 steps) and 21 s (576 k-points, 5 steps) on 16 vCPUs (AMD EPYC).", "r²SCAN single point with band energies (9 atoms, 288 k-points, bands at 228 k-points): 15 s on 16 vCPUs (AMD EPYC).", "r²SCAN single point with density of states (9 atoms, 144 k-points, 1,152-point k-mesh for the density of states): 11 s on 16 vCPUs (AMD EPYC).", "r²SCAN+SOC single point with density of states (9 atoms, 144 k-points, 1,152-point k-mesh for the density of states): 41 s on 16 vCPUs (AMD EPYC).", "Together these used 35 vCPU-minutes."]}}